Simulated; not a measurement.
{"formula": "RbZnTiCl6", "space_group": "C2", "property": "band gap", "method": {"name": "HSE06, without phonons or spin–orbit coupling", "program": "dft", "known_error": "In our tests on 44 magnetic insulators of 3d metals, HSE06 missed the measured gap, mostly an edge of absorption, by 0.7 eV on average, and was usually too wide."}, "notes": ["Whether the gap is direct is judged in the zone of the magnetic cell, which is twice as large as the crystal's primitive cell and folds its bands.", "Excitations within a partly filled d shell can absorb light far below this gap.", "The remaining notes are on the crystal's structure and ground state.", "The crystal's structure is within 0.1 Å of space group P312.", "r²SCAN+U+rVV10 can choose the wrong magnetic order, or give one to a crystal that really has none.", "A U can give moments to a compound with one d electron that really has none, as it does the metal SrVO₃, and VO₂, whose ions really pair.", "With a U, an order of the d orbitals can distort a crystal far more than it really does."], "caution": "The crystal's structure or ground state is in some doubt; see the notes after the results.", "structure": {"cell": {"a": 6.366, "b": 10.992, "c": 7.207, "beta": 90.32}, "sites": [["Rb", "2a", 0, 0, 0], ["Zn", "2b", 0, 0.3294, 0.5], ["Ti", "2b", 0, 0.6665, 0.5], ["Cl", "4c", 0.1295, 0.4999, 0.6919], ["Cl", "4c", 0.1829, 0.8135, 0.6927], ["Cl", "4c", 0.1879, 0.186, 0.696]], "relaxed_in": "r²SCAN+U+rVV10 (U = 1.4 eV on Ti)", "starting_structure": "a calculated one from the Alexandria database"}, "values": {"band_gap_eV": 2.84, "gap_type": "direct", "least_direct_gap_eV": 2.84, "sizes_of_the_largest_moments_within_atomic_spheres_μB": {"Ti": 0.83}}, "ground_state": {"method": "r²SCAN+U+rVV10", "program": "dft", "energy_above_hull_meV_per_atom": 32, "band_gap_eV": 1.86, "magnetic_order": "antiferromagnetic", "kind_of_order_is_decided_in_this_method": false}, "notes_on_the_results": {"notes": ["The remaining notes are on the crystal's structure and ground state.", "The crystal's relaxation began in space group P312 with 9 atoms in the primitive cell, and didn't keep that symmetry.", "The magnetic order is undecided, since the lowest states are too close to rank with confidence.", "The gap depends on the order: in r²SCAN+U+rVV10 and on the same k-points, another state, with a net moment of 1.0 μB per formula unit, has a gap that is 0.14 eV narrower."]}, "run_times": {"this_property": ["HSE06 single point with band energies (18 atoms, 18 k-points, bands at 6 k-points, spin-polarised): 51 s on 32 vCPUs (AMD EPYC)."]}}